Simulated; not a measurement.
{"formula": "TbAgAs2", "space_group": "Pnma", "property": "Bader charges", "method": {"name": "r²SCAN, with Bader's analysis of the density", "program": "our DFT code", "known_error": "In our tests on ten compounds of lanthanides with 4f in the core, our DFT code's charge on the lanthanide was 0.03 to 0.08 e higher than VASP's, and no other element's differed by more."}, "notes": ["Sites are numbered by element in the order of the structure's list, and are given only where an element's atoms differ by 0.05 e or more.", "A Bader charge is not an oxidation state: in a salt it's usually smaller, and in an alloy it also counts how the atoms share the space.", "Our own script averages the atoms' charges, and gives any maximum of the density on a bond between two like atoms of a non-metal or metalloid to those atoms.", "Electrons between the atoms, as in an electride, count as an atom's unless the density has a maximum there.", "The remaining notes are on the crystal's structure and ground state.", "Tb is calculated as trivalent, with its 4f electrons held in the core, so their moment and levels are left out. Its PAW file is pslibrary's, regenerated with an added f projector that was set by agreement with VASP."], "structure": {"cell": {"a": 21.023, "b": 3.956, "c": 3.975}, "sites": [["Tb", "4c", 0.1134, 0.25, 0.2326], ["Ag", "4c", 0.2499, 0.25, 0.7311], ["As", "4c", 0.0014, 0.25, 0.7077], ["As", "4c", 0.3425, 0.25, 0.232]], "relaxed_in": "r²SCAN", "starting_structure": "a calculated one from the Materials Project"}, "values": {"mean_charges_e": {"Tb": 1.68, "Ag": 0.01, "As": -0.85}, "charges_of_unlike_sites_e": {"As1": -0.59, "As2": -1.11}, "mean_basin_volumes_Å3": {"Tb": 16.9, "Ag": 17.8, "As": 24.0}}, "ground_state": {"method": "r²SCAN", "program": "our DFT code", "energy_above_hull_meV_per_atom": 29, "magnetic_order_without_4f_moments": "none"}, "run_times": {"this_property": ["Our DFT code, r²SCAN single point with Bader charges (16 atoms, 280 k-points): 29 s on 16 vCPUs (AMD EPYC)."]}}